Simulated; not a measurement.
{"material": "amorphous Zr₀.₇Er₀.₃O₁.₈₅ on Si", "family": "amorphous insulators on silicon, germanium and other cubic channels", "design": {"channel": "Si", "host": "Zr", "guest": "Er", "share": 0.3, "nitrogen": 0}, "what": "one cell of amorphous Zr₀.₇Er₀.₃O₁.₈₅", "formula": "Er10Zr24O63", "method": "Quenched from the melt with the learned potential PET-MAD, which also gave the vibrations, and relaxed with its cell in r²SCAN (our DFT code). The gap with vibrations is from one snapshot, so its difference from the gap at rest is noisy. A gap is at Γ. It passes over one filled level for every 20 anions, and up to as many empty ones that are spread over fewer than ten atoms. The optical permittivity is from r²SCAN in VASP.", "check_against_measurements": {"summary": "This method failed its check, against internal photoemission from one group on 12 channels and photoemission from seven groups on silicon. Between channels, a change in the insulator's conduction edge over the channel's valence edge was 0.68 eV off (root mean square), where 0.5 was allowed and predicting no change gives 0.70. A change of insulator was 0.69 eV off for electrons, against 0.64, and 0.87 for holes, against 0.92. Without silica, both were about twice as far off as predicting no change. Against internal photoemission, the conduction edges of insulators other than silica lay 0.5 eV too low on silicon, on average, and 0.5 eV too high on germanium. Barriers for holes were 0.7 eV too high on average, and Al₂O₃'s and HfO₂'s on silicon 0.9 to 2.3 eV too high. Nine of the alloy channels weren't compared, SiGe among them. The channel's gap, which the barrier for electrons subtracts, is unchecked, as are the density, the permittivity and the bonds.", "properties": {}}, "known_limit": "Where our DFT code holds a lanthanide's 4f shell in the core, it uses pslibrary's PAW files with an added f projector. That projector was set by agreement with VASP, so a repeat in VASP isn't wholly independent.", "caveats": ["The learned potential treated Er as Y. DFT has Er with its 4f shell in the core, so the edges leave out any 4f levels.", "By our own rule, a cell is partly crystallised if its cations' strongest Bragg peak is over half a perfect crystal's. Glassy ones have 0.15 to 0.4 of it, and some lie between.", "The hybrid's gaps of these glasses can miss those of real films by about 2 eV either way. Silica's is 9.9 eV against a measured 8.9 (Afanas'ev and Stesmans, 2000)."], "quench_ps": 13.8, "partly_crystallised": false, "density_g_cm3": 6.029, "optical_permittivity_zz": 4.061, "gap_ev": {"r2scan": 4.503, "hse06": 5.583, "dielectric_dependent_pbe0": 6.31, "dielectric_dependent_pbe0_with_vibrations": 6.056}, "cations": {"Er": {"anions_around": 6.6, "median_bond_angstrom": 2.274}, "Zr": {"anions_around": 6.292, "median_bond_angstrom": 2.132}}, "largest_force_left_ev_angstrom": 0.036, "structure_from_learned_potential": {"lattice_angstrom": [[11.131, 0.0, 0.0], [0.0, 11.131, 0.0], [0.0, 0.0, 11.131]], "sites_fractional": [["Zr", 0.5002, 0.8296, 0.6369], ["O", 0.399, 0.6941, 0.0697], ["Zr", 0.6082, 0.1067, 0.5926], ["O", 0.8856, 0.1535, 0.1877], ["O", 0.5715, 0.5656, 0.3574], ["O", 0.6149, 0.9408, 0.9334], ["Er", 0.4628, 0.4032, 0.7454], ["Er", 0.0177, 0.019, 0.1382], ["Zr", 0.2391, 0.2504, 0.9502], ["Zr", 0.9507, 0.5536, 0.4906], ["Zr", 0.6916, 0.6935, 0.4268], ["Zr", 0.2176, 0.9606, 0.8832], ["Zr", 0.0422, 0.0798, 0.5802], ["O", 0.258, 0.2923, 0.7547], ["O", 0.9937, 0.2378, 0.6746], ["O", 0.5769, 0.8367, 0.4661], ["O", 0.7622, 0.5122, 0.515], ["O", 0.2023, 0.3991, 0.066], ["Er", 0.2418, 0.6781, 0.7349], ["O", 0.3544, 0.2118, 0.0933], ["O", 0.0798, 0.6652, 0.5889], ["O", 0.7922, 0.3279, 0.3257], ["O", 0.3835, 0.4992, 0.1727], ["O", 0.222, 0.145, 0.5144], ["Zr", 0.4155, 0.5667, 0.5081], ["O", 0.8489, 0.6409, 0.3358], ["Zr", 0.5207, 0.933, 0.3244], ["O", 0.614, 0.9905, 0.1711], ["O", 0.6173, 0.0707, 0.4079], ["Zr", 0.4893, 0.3451, 0.1222], ["O", 0.5727, 0.6519, 0.58], ["O", 0.9352, 0.4829, 0.6933], ["O", 0.8546, 0.9338, 0.969], ["O", 0.5896, 0.7505, 0.7795], ["O", 0.1155, 0.1459, 0.257], ["Zr", 0.2695, 0.1689, 0.3353], ["O", 0.5517, 0.3077, 0.2903], ["O", 0.8504, 0.7674, 0.7878], ["O", 0.0627, 0.3341, 0.885], ["O", 0.1247, 0.8708, 0.0248], ["Zr", 0.4829, 0.7794, 0.9196], ["O", 0.2791, 0.3424, 0.3357], ["O", 0.174, 0.0419, 0.725], ["O", 0.439, 0.0074, 0.5893], ["Er", 0.978, 0.7718, 0.9339], ["O", 0.3495, 0.1027, 0.8682], ["O", 0.6985, 0.2603, 0.5439], ["Er", 0.798, 0.32, 0.6957], ["O", 0.3939, 0.0549, 0.2812], ["O", 0.7298, 0.141, 0.7574], ["Zr", 0.2042, 0.4858, 0.2638], ["O", 0.0735, 0.904, 0.5222], ["O", 0.6077, 0.4855, 0.1029], ["O", 0.8325, 0.7268, 0.5549], ["O", 0.9521, 0.1408, 0.4454], ["O", 0.9162, 0.9842, 0.688], ["O", 0.1503, 0.5754, 0.8924], ["Zr", 0.9711, 0.8107, 0.6448], ["O", 0.6273, 0.7244, 0.0331], ["O", 0.931, 0.6348, 0.0642], ["O", 0.0753, 0.6181, 0.3572], ["O", 0.1771, 0.6347, 0.1343], ["Zr", 0.9766, 0.7052, 0.2261], ["O", 0.298, 0.5941, 0.3793], ["Zr", 0.5401, 0.6231, 0.1769], ["Zr", 0.0884, 0.3764, 0.7146], ["Zr", 0.7197, 0.8669, 0.0908], ["O", 0.3667, 0.8175, 0.2931], ["Er", 0.4818, 0.0718, 0.0231], ["Zr", 0.9626, 0.271, 0.3191], ["O", 0.1154, 0.8418, 0.259], ["Er", 0.1969, 0.7663, 0.4327], ["O", 0.6397, 0.7742, 0.2572], ["Er", 0.7265, 0.6195, 0.7098], ["O", 0.103, 0.8187, 0.7887], ["Er", 0.696, 0.1709, 0.2407], ["O", 0.6048, 0.2162, 0.0686], ["O", 0.0188, 0.3949, 0.4673], ["Zr", 0.3257, 0.1301, 0.6732], ["O", 0.3094, 0.5104, 0.6465], ["O", 0.5017, 0.4123, 0.5383], ["O", 0.3973, 0.6193, 0.8543], ["O", 0.3636, 0.851, 0.7884], ["O", 0.0307, 0.4166, 0.2177], ["O", 0.6544, 0.942, 0.6629], ["Zr", 0.3064, 0.5425, 0.9962], ["O", 0.3586, 0.9095, 0.02], ["O", 0.882, 0.8578, 0.1842], ["O", 0.6609, 0.4439, 0.7644], ["Zr", 0.646, 0.3927, 0.4256], ["Zr", 0.2616, 0.8047, 0.1466], ["Er", 0.026, 0.4652, 0.0248], ["O", 0.399, 0.3884, 0.9398], ["O", 0.3465, 0.7422, 0.5687], ["O", 0.4898, 0.2145, 0.6854], ["O", 0.1376, 0.1001, 0.9831], ["Zr", 0.7649, 0.9734, 0.8042]]}, "structure_after_r2scan": {"lattice_angstrom": [[10.658, -0.051, 0.129], [-0.051, 11.282, -0.087], [0.129, -0.087, 11.157]], "sites_fractional": [["Zr", 0.5037, 0.8296, 0.6402], ["O", 0.4, 0.693, 0.0688], ["Zr", 0.6167, 0.106, 0.5905], ["O", 0.8853, 0.1499, 0.188], ["O", 0.5646, 0.5616, 0.3594], ["O", 0.6118, 0.9416, 0.9397], ["Er", 0.4623, 0.3977, 0.7465], ["Er", 0.0171, 0.0148, 0.1397], ["Zr", 0.2344, 0.2509, 0.9507], ["Zr", 0.9529, 0.5547, 0.4908], ["Zr", 0.6886, 0.6903, 0.4277], ["Zr", 0.2174, 0.9628, 0.8837], ["Zr", 0.0446, 0.082, 0.5752], ["O", 0.2674, 0.2903, 0.7604], ["O", 0.0087, 0.2474, 0.6629], ["O", 0.5867, 0.841, 0.4702], ["O", 0.7587, 0.5108, 0.5148], ["O", 0.1939, 0.4054, 0.0623], ["Er", 0.237, 0.6805, 0.7372], ["O", 0.3453, 0.2189, 0.1024], ["O", 0.0825, 0.6725, 0.5872], ["O", 0.7874, 0.3221, 0.3244], ["O", 0.3828, 0.5, 0.1689], ["O", 0.2339, 0.1444, 0.507], ["Zr", 0.4051, 0.5635, 0.5137], ["O", 0.8436, 0.6365, 0.3325], ["Zr", 0.5255, 0.9261, 0.3244], ["O", 0.6239, 0.9882, 0.174], ["O", 0.6136, 0.072, 0.407], ["Zr", 0.494, 0.347, 0.1168], ["O", 0.5679, 0.6509, 0.5818], ["O", 0.9405, 0.4856, 0.6838], ["O", 0.8637, 0.9267, 0.9651], ["O", 0.5984, 0.7525, 0.7776], ["O", 0.1208, 0.1383, 0.2586], ["Zr", 0.284, 0.1727, 0.3216], ["O", 0.5372, 0.3028, 0.2912], ["O", 0.8614, 0.7456, 0.7872], ["O", 0.0612, 0.3427, 0.8817], ["O", 0.123, 0.8682, 0.0265], ["Zr", 0.4874, 0.7809, 0.9198], ["O", 0.2642, 0.3437, 0.3324], ["O", 0.172, 0.0462, 0.7279], ["O", 0.442, 0.0046, 0.5918], ["Er", 0.9868, 0.7566, 0.9304], ["O", 0.3535, 0.1031, 0.8775], ["O", 0.7006, 0.2634, 0.5426], ["Er", 0.8053, 0.3238, 0.6889], ["O", 0.4013, 0.0473, 0.2528], ["O", 0.7407, 0.1528, 0.7616], ["Zr", 0.1961, 0.4866, 0.2632], ["O", 0.0792, 0.907, 0.5209], ["O", 0.6231, 0.4827, 0.1093], ["O", 0.8301, 0.7262, 0.5542], ["O", 0.9446, 0.1425, 0.4474], ["O", 0.9172, 0.9855, 0.6898], ["O", 0.1364, 0.5885, 0.8974], ["Zr", 0.9699, 0.8138, 0.6458], ["O", 0.633, 0.7199, 0.0299], ["O", 0.9206, 0.6352, 0.0658], ["O", 0.0744, 0.6235, 0.3562], ["O", 0.1703, 0.6382, 0.1368], ["Zr", 0.9751, 0.7064, 0.2237], ["O", 0.2979, 0.5917, 0.3806], ["Zr", 0.5434, 0.6197, 0.176], ["Zr", 0.1039, 0.3878, 0.7118], ["Zr", 0.7255, 0.8639, 0.0872], ["O", 0.3655, 0.817, 0.3003], ["Er", 0.4714, 0.0683, 0.0463], ["Zr", 0.9664, 0.2676, 0.3183], ["O", 0.1144, 0.8431, 0.2631], ["Er", 0.1974, 0.7671, 0.4331], ["O", 0.6348, 0.7715, 0.257], ["Er", 0.7287, 0.6156, 0.7063], ["O", 0.1075, 0.8248, 0.7874], ["Er", 0.6911, 0.1683, 0.2422], ["O", 0.6065, 0.2115, 0.0711], ["O", 0.0221, 0.4, 0.4533], ["Zr", 0.3277, 0.1299, 0.6703], ["O", 0.2775, 0.5025, 0.6511], ["O", 0.491, 0.4111, 0.5443], ["O", 0.3948, 0.6172, 0.8494], ["O", 0.3658, 0.8499, 0.7895], ["O", 0.0183, 0.4164, 0.2121], ["O", 0.6584, 0.9495, 0.6729], ["Zr", 0.3021, 0.5449, 0.9945], ["O", 0.3598, 0.9058, 0.0203], ["O", 0.8826, 0.8603, 0.1884], ["O", 0.6624, 0.4429, 0.7621], ["Zr", 0.6404, 0.3904, 0.4249], ["Zr", 0.2611, 0.806, 0.1484], ["Er", 0.0096, 0.4644, 0.0255], ["O", 0.4037, 0.3897, 0.942], ["O", 0.343, 0.7379, 0.5731], ["O", 0.4967, 0.2148, 0.6837], ["O", 0.1299, 0.1007, 0.9862], ["Zr", 0.7658, 0.9902, 0.8131]]}, "run_times": ["r²SCAN and HSE06 on the channel's crystal in our DFT code (8 atoms): 26 s on 16 vCPUs (Intel Xeon).", "melt, quench and vibrations of the glass with PET-MAD, 6 runs (97 atoms): 1,962 to 2,021 s each on 4 vCPUs (AMD EPYC).", "r²SCAN relaxation of the glass in our DFT code, 6 runs (97 atoms): 93 to 653 s each on 16 vCPUs (AMD EPYC, Intel Xeon).", "levels of the glass in our DFT code, once with HSE06 and twice with dielectric-dependent PBE0, 6 runs (97 atoms): 244 to 417 s each on 16 vCPUs (AMD EPYC, Intel Xeon).", "melt and quench of the insulator on the channel with PET-MAD, 10 runs (218 atoms): 455 to 1,350 s each on 16 vCPUs (AMD EPYC, Intel Xeon).", "r²SCAN relaxation of the stack in our DFT code, 10 runs (218 atoms): 136 to 282 s each on 16 vCPUs (AMD EPYC, Intel Xeon)."]}